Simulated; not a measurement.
{"formula": "Sr2Zr2Sb2OF2", "space_group": "I4/mmm", "property": "magnetic moments under pressure", "method": {"name": "r²SCAN, from cells of slightly less and more volume with the shape and atoms relaxed, at 0 K", "program": "dft", "known_error": "In our tests of r²SCAN on three strongly magnetic metals, the net moment's fall with pressure was within 12% of the measured one in two of them, but three times too small in YFe₂, and in 29 crystals whose d ln m/d ln V was 1 or more, another meta-GGA found no magnetic order in half, and typically differed by a factor of two in the rest."}, "notes": ["The values leave out spin–orbit coupling.", "The remaining notes are on the crystal's structure and ground state.", "Without a U, r²SCAN can turn an insulating oxide or halide with moments into a metal."], "caution": "Some of these results are doubtful; see the notes after them.", "structure": {"cell": {"a": 4.353, "c": 20.488}, "sites": [["Sr", "4e", 0, 0, 0.188], ["Zr", "4c", 0, 0.5, 0], ["Sb", "4e", 0, 0, 0.3973], ["O", "2a", 0, 0, 0], ["F", "4d", 0, 0.5, 0.25]], "relaxed_in": "r²SCAN", "starting_structure": "a calculated one from the Open Quantum Materials Database"}, "values": {"log_moment_slope_with_log_volume": 2.06, "hydrostatic_bulk_modulus_GPa": 61.3}, "ground_state": {"method": "r²SCAN", "program": "dft", "energy_above_hull_meV_per_atom": 6, "magnetic_order": "antiferromagnetic"}, "notes_on_the_results": {"notes": ["With 2% less and more volume (steps of 0.02 in ln V), and the shape and atoms relaxed, in the same magnetic order, the pressure changes by +1.28 and −1.18 GPa, which is a bulk modulus of 61.3 GPa. Each 1% of volume changes a by 0.16% and c by 0.69%.", "The integral of the spin density's size, which is 0.07 μB per atom, changes by −4.24% when squeezed and by +4.00% when stretched, so d ln m/d ln V is 2.06.", "Its elastic constants didn't settle whether the structure is mechanically stable, and these results are for it with its symmetry kept.", "The remaining notes are on the crystal's structure and ground state.", "Only some starts reach its moments, and DFT often gives such a metal moments that the real one lacks, so this one's may not be real.", "In its magnetic order, a distortion strains the crystal by up to 0.4%, which is averaged out in the structure that is given."]}, "run_times": {"this_property": ["r²SCAN relaxation in a fixed cell, 7 runs (18 atoms, 240 k-points, spin-polarised): from 74 s (2 steps) to 1.8 min (3 steps) on 16 vCPUs (AMD EPYC), summing to 10 min."]}}